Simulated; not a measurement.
{"formula": "ScHf5C6", "space_group": "C2/m", "property": "plasma frequency and Fermi velocity", "method": {"name": "r²SCAN", "program": "The DFT code and BoltzTraP2 26.3.1", "known_error": "In our tests on 28 metals, its plasma frequencies missed the measured ones by 13% in the median and were mostly too high, most of all in the magnets Fe and FeSn, at 1.7 and 2.6 times the measured."}, "notes": ["BoltzTraP2 interpolated the bands from 433 irreducible k-points. The sums over the Fermi surface are at 300 K, without spin–orbit coupling. The plasma frequency is Drude's, unscreened. All electrons are taken to have one mean free path λ, which isn't calculated. Correlations that make electrons heavier are left out."], "structure": {"cell": {"a": 5.687, "b": 9.848, "c": 5.685, "beta": 109.49}, "sites": [["Sc", "2a", 0, 0, 0], ["Hf", "2d", 0, 0.5, 0.5], ["Hf", "4g", 0, 0.3329, 0], ["Hf", "4h", 0, 0.1658, 0.5], ["C", "4i", 0.253, 0, 0.7473], ["C", "8j", 0.2475, 0.3314, 0.7482]], "relaxed_in": "r²SCAN", "starting_structure": "a calculated one from the Alexandria database"}, "values": {"plasma_frequency_eV": 4.45, "rms_fermi_velocity_1e5_m_per_s": 6.43, "resistivity_times_mean_free_path_1e-16_ohm_m2": 17.3, "lowest_plasma_frequency_eV": 4.39, "highest_plasma_frequency_eV": 4.51, "resistivity_times_mean_free_path_along_best_axis_1e-16_ohm_m2": 16.5, "resistivity_times_mean_free_path_along_worst_axis_1e-16_ohm_m2": 18.2}, "ground_state": {"method": "r²SCAN", "program": "dft", "energy_above_hull_meV_per_atom": 21, "magnetic_order": "none"}, "notes_on_the_results": {"notes": ["The plasma frequency is 4.51 eV along c, 4.44 normal to the bc plane and 4.39 along b, with a root mean square of 4.45. On their own k-mesh, these sums have 0.23 states per eV and atom at the Fermi level.", "The resistivity times λ is 16.5 × 10⁻¹⁶ Ω m² at 10° from the normal to the ab plane, 17.2 at 10° from a and 18.2 along b, with a harmonic mean of 17.3."]}, "run_times": {"this_property": ["r²SCAN single point with band energies, 3 runs (12 atoms, 288 k-points): from 15 s (bands at 150 k-points) to 26 s (bands at 433 k-points) on 16 vCPUs (AMD EPYC), summing to 66 s.", "BoltzTraP2, band interpolation and Boltzmann transport, 2 runs (12 atoms): 14 s (5 bands, 150 irreducible k-points) and 18 s (6 bands, 433 irreducible k-points) on 4 vCPUs (AMD EPYC).", "Together these used 20 vCPU-minutes."]}}